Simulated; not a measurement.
{"step": "AlH(N(CH3)2)* → Al(N(CH3)2)* + H*", "face": "Al₃Sc(111)", "about": "Part of a network of reactions for the thermal atomic layer deposition of Al3Sc on itself. The slab was cut from the crystal at rev-vdW-DF2's lattice (a = 4.094 Å), and is 7.3 Å thick, with its lowest 50% of atoms held and Al and Sc outermost. In rev-vdW-DF2 it had the lowest surface energy of 9 endings of 5 low-index faces that aren't polar, each in its smallest cell, at chemical potentials midway between those of the film's equilibria with its two neighbouring solids. In rev-vdW-DF2's tests of this slab with Cl, CO and an adatom, a finer k-mesh than the energies' moved an energy of adsorption by up to 0.03 eV (2.3%), a wider cell (where the site was the same) by 0.04 eV (2.8%), and more held layers by 0.11 eV (7.6%), where the percentages are of those energies' mean size.", "method": "Plane-wave PAW DFT in our DFT code. rev-vdW-DF2 made the structures and vibrations, from starts that learned potentials proposed, and r²SCAN+rVV10, optB88-vdW and RPBE are single points on those structures. optB88-vdW is close kin to rev-vdW-DF2, so their agreement shows little, and RPBE has no dispersion, so it binds large fragments too weakly. A star marks what is adsorbed. Each fragment is alone in its cell on a clean face, where a film that grows is crowded and rough. Energies are electronic, with no zero-point energy unless they say so. The slab is Al48Sc16, with its lowest 32 atoms held, in a cell of 1.16 nm² by 25 Å, with a dipole correction. Its k-mesh is 2×2 shifted for structures and 3×3 shifted for energies, which are extrapolated from a Gaussian smearing of 0.2 eV. Each energy had a search for lower electronic states. rev-vdW-DF2's also tested for a magnet, and the other methods have spin only where it found one. Wavenumbers are with the slab held still, so by the reduced mass the stretch of a bond to one of its atoms is too low, by up to about half where that atom is much the lighter. Reactants and products are each at their lowest found, and apart, from runs that aren't among those timed here. Atoms count as bonded within 1.22 times the sum of their covalent radii plus 0.1 Å, and hollows of different stacking aren't told apart.", "search": "The learned potential PET-MAD began 18 scans and 40 guesses with the bonds half made, and refined the lowest, which it also tried at 24 other places. Another learned potential climbed from 32 copies of the lowest tops. DFT tried 5 of the lowest paths, and a lower one may exist. Moves between sites and conformers are taken to be faster than the step. One calculator jumped between all these structures, which is the likely cause of any warning on its trajectory's energy.", "known_errors": ["Against 15 barriers of small molecules on Ru, Rh, Ir and NiAl, derived from measurements (three are those of functionals that match molecular beams, one of them RPBE), the mean absolute error was 0.41 eV (46% of the mean size) in rev-vdW-DF2, 0.50 (55%) in r²SCAN+rVV10, 0.35 (39%) in optB88-vdW and 0.16 (18%) in RPBE. On average rev-vdW-DF2 put the 7 from the gas 0.56 eV (77%) too low, the 5 splittings on the surface 0.29 eV (31%) too low and the 3 recombinations 0.28 eV (22%) too high. In rev-vdW-DF2, 29 differences between them of over 0.2 eV (0.87 on average) were 58% off, and 86% had the right sign. So rev-vdW-DF2 missed our pass mark (0.2 eV and 25%, with differences under 50% off and 85% right in sign). RPBE met it. Trends between faces are barely tested. No measured case had a halogen, a precursor or a large ligand, or was on Mo or a silicide.", "In all 26 whole reactions that were checked against tabulated enthalpies (of metal halides, carbonyls and RuO₄), all four methods put the way from the gaseous precursor to the film too far uphill, by a mean 1.6 to 1.9 eV a molecule (47% to 57% of the mean size). Their spread doesn't show this error, and how it's shared among the steps is unknown.", "A random 162 steps were searched again on PET-MAD alone, about three times as hard and from another seed. In rev-vdW-DF2 its top was over 0.1 eV lower (about 14% of a typical barrier) in 24, and that much higher in 11. Only 10 of the lower ones were converged saddles that lead to the products, and those were at most 0.5 eV lower.", "As a test of the program alone, VASP made r²SCAN+rVV10 single points on the same structures for 1099 steps of smaller fragments without spin. Its barriers differed from our DFT code's by a mean 0.004 eV (0.6% of their mean size), and by at most 0.03."], "outcome": "The top is a saddle that was converged on DFT's forces, with a negative curvature along its mode. DFT relaxations from its two sides gave the structures before and after it. Those could stop at 0.05 eV/Å, so either may be a shelf and no true minimum.", "top_above_the_reactants_eV": {"rev-vdW-DF2": 0.58, "r²SCAN+rVV10": 0.5, "optB88-vdW": 0.63, "RPBE": 0.23, "range": "0.40 eV, 82% of their mean size (0.13 eV without RPBE)"}, "reaction_energy_eV": {"rev-vdW-DF2": 0.1, "r²SCAN+rVV10": -0.05, "optB88-vdW": 0.15, "RPBE": -0.3, "range": "0.45 eV, 300% of their mean size (0.20 eV without RPBE)", "signs": "differ"}, "rates": {"about": "By transition-state theory, at kT/h over the highest in free energy of the top and the two sides, with no tunnelling, diffusion or count of equivalent paths. Where two fragments meet, a constant is per site, and is to be multiplied by both coverages. The adsorbate's atoms vibrate harmonically on a rigid slab, with imaginary modes and those under 50 cm⁻¹ raised to that, which understates the entropy of what is loosely bound.", "°C": [200, 300, 400], "forward": {"rev-vdW-DF2_zero_point_change_to_the_top_eV": -0.05, "rev-vdW-DF2_prefactor_over_the_top_at_300_°C_per_s": "1.3e+14", "log10_rate_constant_per_s": {"rev-vdW-DF2": [8.4, 9.4, 10.2], "r²SCAN+rVV10": [9.2, 10.1, 10.8], "optB88-vdW": [7.9, 9.0, 9.8], "RPBE": [12.1, 12.5, 12.8], "range": [4.2, 3.5, 3.0], "range_without_RPBE": [1.3, 1.1, 1.0]}}, "backward": {"rev-vdW-DF2_zero_point_change_to_the_top_eV": -0.03, "rev-vdW-DF2_prefactor_over_the_top_at_300_°C_per_s": "1.3e+13", "log10_rate_constant_per_s": {"rev-vdW-DF2": [8.2, 9.1, 9.7], "r²SCAN+rVV10": [7.4, 8.5, 9.2], "optB88-vdW": [8.2, 9.1, 9.7], "RPBE": [7.7, 8.7, 9.4], "range": [0.8, 0.6, 0.5], "range_without_RPBE": [0.8, 0.6, 0.5]}}}, "in_rev-vdW-DF2": {"apart": {"AlH(N(CH3)2)*": "Al to 2 Al and 1 Sc; N to 1 Sc", "Al(N(CH3)2)*": "Al to 3 Al", "H*": "H to 2 Al and 1 Sc"}, "along_the_path": {"before": {"eV_against_the_top_on_the_structures_mesh": -0.05, "parting_Al1–H11_Å": 1.9, "bonded": "Al to 3 Al; H to 1 Al and 1 Sc"}, "top": {"eV_against_the_top_on_the_structures_mesh": 0.0, "parting_Al1–H11_Å": 2.43, "bonded": "Al to 3 Al; H to 1 Al and 1 Sc"}, "after": {"eV_against_the_top_on_the_structures_mesh": -0.43, "parting_Al1–H11_Å": 4.61, "bonded": "Al to 3 Al; H to 2 Al and 1 Sc"}}, "at_the_top": {"bonds_to_the_slab_Å": {"Al1–Al(s)": [2.57, 2.59, 2.84], "H11–Al(s)": [1.74], "H11–Sc(s)": [2.08]}, "own_bonds_Å": {"Al1–N6": 1.79, "C2–N6": 1.45, "N6–C7": 1.45}, "bader_charge_e": -0.84, "bader_charges_e": {"Al1": 0.71, "C2": 0.35, "N6": -1.42, "C7": 0.36}, "work_function_eV": {"clean": 4.43, "with_it": 4.15}, "d_band_centre_of_the_bonded_atoms_when_clean_eV": 1.95, "largest_move_of_a_slab_atom_Å": 0.33, "wavenumbers_cm-1": "323i 27 37 39 78 136 138 167 233 243 274 361 635 891 970 1053 1074 1117 1160 1247 1256 1396 1418 1420 1425 1448 1467 2860 2867 2892 2902 2971 2974", "structure_Å": "Al1 0.00 0.00 1.74; C2 -0.45 1.34 4.22; H3 -1.02 1.98 3.53; H4 0.35 1.96 4.67; H5 -1.12 1.03 5.03; N6 0.10 0.19 3.51; C7 0.87 -0.69 4.37; H8 1.73 -0.16 4.83; H9 1.27 -1.54 3.80; H10 0.25 -1.09 5.19; H11 1.28 1.97 1.12; Al(s) 0.40 -1.75 -0.11; Al(s) -1.33 1.06 -0.21; Al(s) 1.93 0.94 -0.12; Sc(s) 0.38 3.37 -0.11"}}, "run_times": ["a search for a fragment's poses with the learned potential PET-MAD (75 atoms): 484 s on 16 vCPUs (AMD EPYC).", "a search for a step's saddles with the learned potential PET-MAD (75 atoms): 718 s on 16 vCPUs (AMD EPYC).", "rev-vdW-DF2 search for a saddle and its ends in our DFT code, with the learned potential PET-MAD choosing the steps, 2 runs (75 atoms): 221 to 485 s each on 16 vCPUs (AMD EPYC).", "rev-vdW-DF2 relaxation of a slab in our DFT code (64 atoms): 17 s on 16 vCPUs (AMD EPYC).", "rev-vdW-DF2 single point on a slab in our DFT code, with a search for lower electronic states, 3 runs (64 to 75 atoms): 14 to 187 s each on 16 vCPUs (AMD EPYC).", "r²SCAN+rVV10 single point on a slab in our DFT code, with a search for lower electronic states, 2 runs (64 to 75 atoms): 59 to 95 s each on 16 vCPUs (AMD EPYC).", "optB88-vdW single point on a slab in our DFT code, with a search for lower electronic states, 2 runs (64 to 75 atoms): 23 to 47 s each on 16 vCPUs (AMD EPYC).", "RPBE single point on a slab in our DFT code, with a search for lower electronic states, 2 runs (64 to 75 atoms): 12 to 35 s each on 16 vCPUs (AMD EPYC).", "searches for saddles and their ends with a learned potential, and not DFT (75 atoms): 27 s on one shared H100.", "rev-vdW-DF2 force constants of an adsorbate by finite differences in our DFT code, 2 runs (75 atoms): 258 to 381 s each on 16 vCPUs (AMD EPYC)."]}